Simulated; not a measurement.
{"formula": "Nb3Sn", "space_group": "Pm-3n", "property": "formation and cohesive energy", "units": {"formation energy": "eV per atom", "cohesive energy": "eV per atom"}, "notes": ["The measured volume is a single paper's, mostly at room temperature, and other papers' can differ from it by 1 or 2%.", "These energies are for 0 K, without zero-point motion, and without spin–orbit coupling unless their method names it.", "The starting structure is a measured one from the Crystallography Open Database, with 8 atoms in the primitive cell.", "Each ground state has the lowest of a few collinear magnetic orders, which needn't be the real crystal's.", "A method without structure_from relaxed the crystal itself. Its time sums all of its runs on this crystal, with any search of magnetic orders. A method with structure_from starts from that ground state, whose runs its time leaves out, and so does one with relaxed_again_from, which then relaxes the crystal by its own method. Runs on elements and free atoms, which many crystals share, are mostly left out too. Machines differ, so like runs' times can differ severalfold. K-points are counted before symmetry."], "notes_on_several_methods": [{"methods": ["r²SCAN", "r²SCAN+D3", "r²SCAN+D4", "r²SCAN, corrected for spin–orbit coupling"], "note": "r²SCAN puts grey tin, the reference for Sn, too far below white tin, so a metal's formation energy can be about 0.1 eV too high for each Sn atom."}], "calculated": {"learned potentials": [{"method": "MACE-MPA-0 (a learned potential that was trained on PBE), at its own relaxed structure and not DFT's", "program": "UPET 0.3.1; MACE 0.3.16; ASE 3.30", "values": {"formation energy": -0.198}, "vCPU_hours": 0.23, "longest_run": "The learned potentials MACE-MPA-0, PET-MAD, PET-OMat and PET-OMATPES, relaxation in each (7 atoms): 28 s on 4 vCPUs (Intel Xeon)", "time_is_shared_with": ["PET-OMATPES", "PET-OMat"]}, {"method": "PET-OMat (a learned potential that was trained on PBE), at its own relaxed structure and not DFT's", "program": "UPET 0.3.1; MACE 0.3.16; ASE 3.30", "values": {"formation energy": -0.176}, "vCPU_hours": 0.23, "longest_run": "The learned potentials MACE-MPA-0, PET-MAD, PET-OMat and PET-OMATPES, relaxation in each (7 atoms): 28 s on 4 vCPUs (Intel Xeon)", "time_is_shared_with": ["PET-OMATPES", "MACE-MPA-0"]}, {"method": "PET-OMATPES (a learned potential that was trained on r²SCAN), at its own relaxed structure and not DFT's", "program": "UPET 0.3.1; MACE 0.3.16; ASE 3.30", "values": {"formation energy": -0.218}, "vCPU_hours": 0.23, "longest_run": "The learned potentials MACE-MPA-0, PET-MAD, PET-OMat and PET-OMATPES, relaxation in each (7 atoms): 28 s on 4 vCPUs (Intel Xeon)", "time_is_shared_with": ["PET-OMat", "MACE-MPA-0"]}], "the local density approximation": [{"method": "LDA", "program": "our DFT code", "notes": ["Its PAW files were made for PBE, and in tests two programs' LDA formation energies typically differed by 0.01 eV per atom, and by 0.02 in oxides."], "values": {"formation energy": -0.211}, "volume_above_measured_percent": -3.8, "magnetic_order": "none", "vCPU_hours": 0.24, "longest_run": "Our DFT code, LDA single point (16 atoms, 128 k-points, spin-polarised, light settings): 42 s on 4 vCPUs (Intel Xeon)"}], "GGAs": [{"method": "AM05", "program": "VASP 6.6.1", "values": {"formation energy": -0.228}, "volume_above_measured_percent": -2.1, "magnetic_order": "none"}, {"method": "BLYP", "program": "our DFT code", "values": {"formation energy": -0.024}, "volume_above_measured_percent": 6.0, "magnetic_order": "none", "vCPU_hours": 0.28, "longest_run": "Our DFT code, BLYP relaxation (8 atoms, 256 k-points, 6 steps): 37 s on 4 vCPUs (Intel Xeon)"}, {"method": "PBE", "program": "VASP 6.6.1", "values": {"formation energy": -0.171}, "volume_above_measured_percent": 1.6, "magnetic_order": "none"}, {"method": "PBE", "program": "our DFT code", "values": {"formation energy": -0.17}, "volume_above_measured_percent": 1.7, "magnetic_order": "none", "vCPU_hours": 0.22, "longest_run": "Our DFT code, PBE single point (16 atoms, 128 k-points, spin-polarised, light settings): 39 s on 4 vCPUs (AMD EPYC)"}, {"method": "PBEsol", "program": "our DFT code", "values": {"formation energy": -0.212}, "volume_above_measured_percent": -1.7, "magnetic_order": "none", "vCPU_hours": 0.3, "longest_run": "Our DFT code, PBEsol single point (16 atoms, 128 k-points, spin-polarised, light settings): 69 s on 4 vCPUs (Intel Xeon)"}, {"method": "PBEsol", "program": "VASP 6.6.1", "values": {"formation energy": -0.212}, "volume_above_measured_percent": -1.8, "magnetic_order": "none"}, {"method": "revPBE", "program": "our DFT code", "values": {"formation energy": -0.156}, "volume_above_measured_percent": 3.0, "magnetic_order": "none", "vCPU_hours": 0.32, "longest_run": "Our DFT code, revPBE single point (16 atoms, 128 k-points, spin-polarised, light settings): 85 s on 4 vCPUs (Intel Xeon)"}, {"method": "RPBE", "program": "our DFT code", "values": {"formation energy": -0.151}, "volume_above_measured_percent": 3.5, "magnetic_order": "none", "vCPU_hours": 0.34, "longest_run": "Our DFT code, RPBE single point (16 atoms, 128 k-points, spin-polarised, light settings): 74 s on 4 vCPUs (Intel Xeon)"}], "GGAs with dispersion forces": [{"method": "BEEF-vdW", "program": "VASP 6.6.1", "values": {"formation energy": -0.153}, "volume_above_measured_percent": 2.1, "magnetic_order": "none"}, {"method": "optB86b-vdW", "program": "VASP 6.6.1", "values": {"formation energy": -0.183}, "volume_above_measured_percent": -0.3, "magnetic_order": "none"}, {"method": "optB88-vdW", "program": "VASP 6.6.1", "values": {"formation energy": -0.14}, "volume_above_measured_percent": 1.3, "magnetic_order": "none"}, {"method": "PBE+D3", "program": "our DFT code", "values": {"formation energy": -0.205}, "volume_above_measured_percent": -1.9, "magnetic_order": "none", "vCPU_hours": 0.22, "longest_run": "Our DFT code, PBE+D3 single point (16 atoms, 128 k-points, spin-polarised, light settings): 36 s on 4 vCPUs (AMD EPYC)"}, {"method": "rev-vdW-DF2", "program": "VASP 6.6.1", "values": {"formation energy": -0.176}, "volume_above_measured_percent": 0.0, "magnetic_order": "none"}, {"method": "revPBE+D3", "program": "our DFT code", "values": {"formation energy": -0.221}, "volume_above_measured_percent": -3.8, "magnetic_order": "none", "vCPU_hours": 0.21, "longest_run": "Our DFT code, revPBE+D3 single point (16 atoms, 128 k-points, spin-polarised, light settings): 45 s on 4 vCPUs (Intel Xeon)"}, {"method": "rVV10", "program": "VASP 6.6.1", "values": {"formation energy": -0.128}, "volume_above_measured_percent": 3.7, "magnetic_order": "none"}, {"method": "vdW-DF-cx", "program": "VASP 6.6.1", "values": {"formation energy": -0.201}, "volume_above_measured_percent": -1.3, "magnetic_order": "none"}, {"method": "vdW-DF2", "program": "VASP 6.6.1", "values": {"formation energy": 0.009}, "volume_above_measured_percent": 8.2, "magnetic_order": "none"}, {"method": "vdW-DF3-opt2", "program": "VASP 6.6.1", "values": {"formation energy": -0.175}, "volume_above_measured_percent": -0.3, "magnetic_order": "none"}, {"method": "BEEF-vdW, with its ensemble's spread", "program": "VASP 6.6.1", "relaxed_again_from": "r²SCAN", "uncertainty_of_the_calculation": {"formation energy": 0.11}, "values": {"formation energy": -0.153}}], "meta-GGAs": [{"method": "MS2", "program": "VASP 6.6.1", "values": {"formation energy": -0.262}, "volume_above_measured_percent": -0.7, "magnetic_order": "none"}, {"method": "r²SCAN", "program": "our DFT code", "values": {"formation energy": -0.226, "cohesive energy": 5.87}, "volume_above_measured_percent": 0.9, "magnetic_order": "ferromagnetic, undecided", "vCPU_hours": 0.55, "longest_run": "Our DFT code, r²SCAN single point (16 atoms, 128 k-points, spin-polarised, light settings): 70 s on 4 vCPUs (AMD EPYC)"}, {"method": "r²SCAN", "program": "VASP 6.6.1", "values": {"formation energy": -0.226, "cohesive energy": 5.83}, "volume_above_measured_percent": 0.9, "magnetic_order": "ferromagnetic, undecided"}, {"method": "r²SCAN", "program": "ABINIT 10.8.3", "values": {"formation energy": -0.223}, "volume_above_measured_percent": 0.7, "magnetic_order": "ferromagnetic, undecided"}, {"method": "r²SCAN+D3", "program": "our DFT code", "values": {"formation energy": -0.247}, "volume_above_measured_percent": -0.8, "magnetic_order": "ferromagnetic, undecided", "vCPU_hours": 0.58, "longest_run": "Our DFT code, r²SCAN+D3 single point (16 atoms, 128 k-points, spin-polarised, light settings): 59 s on 4 vCPUs (AMD EPYC)"}, {"method": "r²SCAN+D4", "program": "our DFT code", "values": {"formation energy": -0.244}, "volume_above_measured_percent": 0.3, "magnetic_order": "ferromagnetic, undecided", "vCPU_hours": 0.58, "longest_run": "Our DFT code, r²SCAN+D4 single point (16 atoms, 128 k-points, spin-polarised, light settings): 2.0 min on 4 vCPUs (Intel Xeon)"}, {"method": "r²SCAN+rVV10", "program": "our DFT code", "values": {"formation energy": -0.252, "cohesive energy": 6.2}, "volume_above_measured_percent": 0.0, "magnetic_order": "ferromagnetic, undecided", "vCPU_hours": 0.83, "longest_run": "Our DFT code, r²SCAN+rVV10 single point (8 atoms, 686 k-points, spin-polarised): 70 s on 4 vCPUs (Intel Xeon)"}, {"method": "SCAN", "program": "VASP 6.6.1", "values": {"formation energy": -0.265}, "volume_above_measured_percent": 0.2, "magnetic_order": "ferromagnetic, undecided"}, {"method": "r²SCAN+rVV10, corrected for spin–orbit coupling", "program": "our DFT code", "structure_from": "r²SCAN+rVV10", "spin_orbit_shift_from": {"formation energy": "r²SCAN+rVV10+SOC in our DFT code", "cohesive energy": "r²SCAN+rVV10+SOC in our DFT code"}, "values": {"formation energy": -0.253}, "vCPU_hours": 0.27, "longest_run": "Our DFT code, r²SCAN+rVV10+SOC single point with density of states (8 atoms, 128 k-points, 1,024-point k-mesh for the density of states): 61 s on 16 vCPUs (AMD EPYC)"}, {"method": "r²SCAN, corrected for spin–orbit coupling", "program": "our DFT code", "structure_from": "r²SCAN", "spin_orbit_shift_from": {"formation energy": "r²SCAN+SOC in our DFT code", "cohesive energy": "r²SCAN+SOC in our DFT code"}, "values": {"formation energy": -0.227}, "vCPU_hours": 0.25, "longest_run": "Our DFT code, r²SCAN+SOC single point with density of states (8 atoms, 128 k-points, 1,024-point k-mesh for the density of states): 56 s on 16 vCPUs (AMD EPYC)"}], "hybrid functionals": [{"method": "HSE06", "program": "our DFT code", "values": {"formation energy": -0.271}, "volume_above_measured_percent": -0.4, "magnetic_order": "ferromagnetic, too faint to trust", "vCPU_hours": 2.3, "longest_run": "Our DFT code, HSE06 relaxation (8 atoms, 5×5×5 k-mesh, spin-polarised, 5 steps): 3.7 min on 16 vCPUs (Intel Xeon)"}, {"method": "HSE06", "program": "VASP 6.6.1", "values": {"formation energy": -0.276}, "volume_above_measured_percent": -0.6, "magnetic_order": "ferromagnetic"}, {"method": "HSE06+D3", "program": "our DFT code", "values": {"formation energy": -0.339}, "volume_above_measured_percent": -5.1, "magnetic_order": "ferromagnetic, too faint to trust", "vCPU_hours": 2.6, "longest_run": "Our DFT code, HSE06+D3 relaxation (8 atoms, 5×5×5 k-mesh, spin-polarised, 5 steps): 3.7 min on 16 vCPUs (Intel Xeon)"}, {"method": "HSEsol", "program": "our DFT code", "values": {"formation energy": -0.296}, "volume_above_measured_percent": -2.5, "magnetic_order": "ferromagnetic, too faint to trust", "vCPU_hours": 2.0, "longest_run": "Our DFT code, HSEsol relaxation (8 atoms, 5×5×5 k-mesh, spin-polarised, 5 steps): 2.9 min on 16 vCPUs (AMD EPYC)"}, {"method": "PBE0", "program": "our DFT code", "values": {"formation energy": -0.279}, "volume_above_measured_percent": -0.5, "magnetic_order": "none", "vCPU_hours": 1.5, "longest_run": "Our DFT code, PBE0 single point (8 atoms, 5×5×5 k-mesh, spin-polarised): 1.9 min on 16 vCPUs (Intel Xeon)"}, {"method": "r²SCAN0", "program": "our DFT code", "values": {"formation energy": -0.326}, "volume_above_measured_percent": -0.6, "magnetic_order": "ferromagnetic, too faint to trust", "vCPU_hours": 2.3, "longest_run": "Our DFT code, r²SCAN0 relaxation (8 atoms, 5×5×5 k-mesh, spin-polarised, 5 steps): 2.9 min on 16 vCPUs (AMD EPYC)"}, {"method": "r²SCANh", "program": "our DFT code", "values": {"formation energy": -0.266}, "volume_above_measured_percent": 0.2, "magnetic_order": "ferromagnetic, too faint to trust", "vCPU_hours": 2.5, "longest_run": "Our DFT code, r²SCANh relaxation (8 atoms, 5×5×5 k-mesh, spin-polarised, 4 steps): 5.1 min on 16 vCPUs (AMD EPYC)"}, {"method": "HSE06, corrected for spin–orbit coupling", "program": "our DFT code", "structure_from": "HSE06", "spin_orbit_shift_from": {"formation energy": "r²SCAN+SOC in our DFT code"}, "values": {"formation energy": -0.272}, "vCPU_hours": 0.27, "longest_run": "Our DFT code, r²SCAN+SOC single point with density of states (8 atoms, 128 k-points, 1,024-point k-mesh for the density of states): 60 s on 16 vCPUs (AMD EPYC)"}], "the RPA": [{"method": "RPA", "program": "VASP 6.6.1", "structure_from": "r²SCAN", "magnetic_order_of_its_ground_state": "ferromagnetic, undecided", "qualified_as": {"formation energy": "from white Sn"}, "uncertainty_of_the_calculation": {"formation energy": 0.03, "cohesive energy": 0.2}, "notes": ["The RPA's orbitals, r²SCAN's and not PBEsol's, were chosen here partly because they matched measured energies and volumes slightly better, in tests that may have included this crystal."], "values": {"formation energy": -0.27, "cohesive energy": 6.31}}]}, "without_a_value": [{"methods": ["revTPSS in VASP"], "why": "Our set-up doesn't run it."}, {"methods": ["r²SCAN-L in VASP"], "why": "Our set-up doesn't run it."}, {"methods": ["OFR2 in VASP"], "why": "It gave no result. The electrons did not reach self-consistency."}, {"methods": ["AFQMC on cohesion, on r²SCAN in our DFT code"], "why": "Our set-up doesn't run it: As it's set up here, AFQMC walks closed shells at one k-point, so it takes only an insulator without moments, and this crystal isn't one."}, {"methods": ["diffusion Monte Carlo on cohesion, on r²SCAN in our DFT code"], "why": "Our set-up doesn't run it: As it's set up here, diffusion Monte Carlo takes only an insulator without moments, and this crystal isn't one."}]}